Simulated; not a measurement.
{"property": "how strain changes a hop's barrier", "host": "wurtzite GaN", "formula": "GaN", "defect": "Be on a site of Ga paired with a vacancy of Ga", "symbol": "Be_Ga–v_Ga", "method": "Plane-wave PAW DFT, in a supercell of 156 sites with one k-point away from Γ, Gaussian smearing of 0.01 eV and no symmetry, at 0 K and without vibrations, dispersion or spin–orbit coupling. The starts are the lowest form and the highest saddle of the lowest path for long-range travel that a search with elastic bands had found in r²SCAN, without strain and with an older build. That path keeps the vacancy within 4.5 Å of the guest. r²SCAN relaxed the atoms to 0.005 eV/Å without strain, and to 0.01 at each strain of the series. The saddle, to twice those forces, came from a minimum-mode search that tested its curvature and order once but not its ends, and was mostly followed by relaxations across that mode and our own Newton steps along it. HSE06 and PBEsol each moved the atoms again, without strain. Each method has its own lattice and elastic constants, and its cutoff's middle is 570 eV in r²SCAN, 510 eV in HSE06 and 510 eV in PBEsol. Each relaxed cell was searched for lower electronic states. A strained one starts from the unstrained structure and magnetic order, so another form may come lower under strain. Dipoles come from the stress less the perfect supercell's, averaged over the defect's own symmetry. Charged formation energies have Kumagai and Oba's correction, with r²SCAN's static permittivity and its slope in the strain. Their dipoles take the band edge's own slope, in place of the program's estimated offset. A barrier is a plain difference of energies.", "known_error": "This kind missed its check against measurements. The main methods missed five measured migration volumes, all small, by 93% of their mean size on average. Only one was in a host with a gap, germanium, where r²SCAN has the right sign but over twice the size. No saddle's anisotropy was checked. A migration volume can depend on the supercell's size, mostly in oxides and Ge. In r²SCAN a larger supercell changed 13 of 77 migration volumes by over 10% and 0.5 Å³, with a median of 19% among those. Ten of them were among the 32 in oxides, and two among the five in Ge.", "definitions": "Strain and stress are positive in tension. The conventional cell's a lies along x and its b in the plane of x and y, and tensors are listed as xx, yy, zz, yz, xz and xy. The elastic dipole is minus the formation energy's slope in the strain, with the atoms' chemical potentials fixed. The relaxation volume is that energy's slope in the pressure, where 1 Å³ is 6.24 meV/GPa. It's the crystal's change of volume at a fixed number of sites. An atom's listed neighbours are only its nearest, and may leave out bonds that are over about a tenth longer. So these volumes and the series leave out the new site that a vacancy's atom may take elsewhere, which its formation volume and enthalpy would include. A charged defect's values depend on where its electrons go, and have the Fermi level tied to the valence band's top unless they name the conduction band. Where a strain splits either edge, dipoles and slopes take its mean. The barrier is the saddle's energy over the lowest form's, which needn't lie beside it, and leaves out the defect's formation. The migration dipole is the saddle's less the mean over the lowest form's orientations, and a positive migration volume means that pressure raises the barrier. Under biaxial strain the crystal is a film on the named plane with a free face, and under uniaxial stress a bar along the named direction with free sides, both by linear elasticity. Slopes are for the printed orientation under each equivalent plane or direction. The series takes at each sign the one that lowers the energy most, as if the defect could turn, and does so for the form and the saddle separately, so it gives the easiest copy of this hop, which needn't be enough for long-range travel. The barrier's slopes hold only while a strain splits the lowest form's orientations by less than kT.", "notes": ["The guest and the vacancy have formal charges of one sign, so the pair may not stay together.", "Another form lay within 0.15 eV of the lowest, and could fall below it under strain.", "Another path's top lay within 0.15 eV of this saddle, and could come lower under strain.", "At the charge -4: In the search this pair lay above its separated parts at every Fermi level, so it isn't bound, and would last only while they can't move.", "This charge needn't be the stable one at a given Fermi level.", "The series changes the barrier by more than the margin at which the search met another saddle on this path. No such rival was strained, so at the larger strains this needn't be the barrier to travel.", "Without strain, one such path runs only within one plane, or any equivalent one, and the search found none as low that spreads further.", "In r²SCAN the correction for the charge's images gives +4 Å³ of the relaxation volume of the lowest form, which is less sure for that.", "In r²SCAN the correction for the charge's images gives +4 Å³ of the relaxation volume of the saddle, which is less sure for that."], "host_crystal": {"space_group": "P6_3mc", "a_b_c_Å": {"r²SCAN": [3.184, 3.184, 5.184], "HSE06": [3.185, 3.185, 5.178], "PBEsol": [3.183, 3.183, 5.185]}, "volume_per_atom_Å3": {"r²SCAN": 11.38, "HSE06": 11.37, "PBEsol": 11.37}, "bulk_modulus_GPa": {"r²SCAN": 196, "HSE06": 199, "PBEsol": 189}, "elastic_constants_in_r²SCAN_GPa": {"C11": 362, "C12": 133, "C13": 94, "C33": 400, "C44": 98, "C66": 115}, "band_gap_eV": {"r²SCAN": 2.37, "HSE06": 3.22, "PBEsol": 1.89}, "gap_under_pressure_meV_per_GPa": {"r²SCAN": 35.7, "HSE06": 38.6, "PBEsol": 34.9}}, "lowest_form": {"charge": -4, "net_spin_μB": 0, "structure_in_r²SCAN": {"point_group_within_0.1_Å": "m", "in_words": "One Be has 4 N at 1.81 to 1.85 Å, and lies on a site of Ga, which in the perfect crystal has 4 neighbours at a mean 1.95 Å. A site of Ga, which in the perfect crystal has 4 neighbours at a mean 1.95 Å, is empty, with 4 N at 2.14 to 2.17 Å from its middle.", "nearest_atoms_Å": ["Be 1.59 -0.92 1.30", "N 0.12 -1.79 0.70", "N 1.61 0.80 0.71", "N 3.10 -1.79 0.70", "N 1.58 -0.93 3.15", "N -3.34 1.93 -1.99", "N -1.57 -1.12 -1.98", "N 0.19 1.92 -1.98", "N -1.58 0.92 0.87"]}, "Bader_charges_and_volumes_in_r²SCAN": "Be +1.73 e and 1.7 Å³; the perfect host's Ga +1.67 e and 9.2 Å³; the perfect host's N -1.67 e and 13.6 Å³", "elastic_dipole_eV": {"r²SCAN": [-4.6, -4.9, 4.7, 0.0, 0.0, -0.2], "HSE06": [-2.6, -2.9, 5.5, 0.0, 0.0, -0.3], "PBEsol": [-5.1, -5.4, 4.3, 0.0, 0.0, -0.2]}, "relaxation_volume_Å3": {"r²SCAN": -1.3, "HSE06": 0.0, "PBEsol": -1.8}, "relaxation_volume_with_the_Fermi_level_at_the_conduction_band_Å3": {"r²SCAN": -24.1, "HSE06": -24.7, "PBEsol": -24.2}}, "saddle": {"charge": -4, "net_spin_μB": 0, "structure_in_r²SCAN": {"point_group_within_0.1_Å": "m", "in_words": "One Be lies between the sites, with 2 N at 1.53 to 1.67 Å. A site of Ga, which in the perfect crystal has 4 neighbours at a mean 1.95 Å, is empty, with 4 N at 1.97 to 2.13 Å from its middle. A site of Ga, which in the perfect crystal has 4 neighbours at a mean 1.95 Å, is empty, with 4 N at 1.99 to 2.17 Å from its middle.", "nearest_atoms_Å": ["Be -0.10 0.06 -0.23", "N 0.89 -0.52 0.79", "N -0.81 0.47 -1.68", "N -0.72 2.37 0.69", "N -2.42 -0.56 0.69", "N 0.83 -2.49 -1.87", "N 2.58 0.53 -1.88", "N -0.76 0.43 3.58"]}, "Bader_charges_and_volumes_in_r²SCAN": "Be +1.73 e and 2.0 Å³", "elastic_dipole_eV": {"r²SCAN": [3.8, 5.3, 8.0, -0.2, 0.3, 1.3], "HSE06": [6.1, 7.6, 8.9, -0.1, 0.1, 1.3], "PBEsol": [2.9, 4.3, 7.8, -0.3, 0.5, 1.2]}, "relaxation_volume_Å3": {"r²SCAN": 4.7, "HSE06": 6.1, "PBEsol": 4.2}, "relaxation_volume_with_the_Fermi_level_at_the_conduction_band_Å3": {"r²SCAN": -18.2, "HSE06": -18.7, "PBEsol": -18.2}}, "hop": {"largest_moves_between_its_ends": "Be by (1.6, -0.9, -2.6) Å", "barrier_eV": {"r²SCAN": 1.94, "HSE06": 1.95, "PBEsol": 1.99}, "migration_dipole_eV": {"r²SCAN": [8.6, 10.1, 3.3, -0.2, 0.3, 1.3], "HSE06": [8.8, 10.4, 3.4, -0.1, 0.1, 1.3], "PBEsol": [8.2, 9.5, 3.6, -0.3, 0.5, 1.2]}, "migration_volume_Å3": {"r²SCAN": 6.0, "HSE06": 6.1, "PBEsol": 6.0}, "slopes_of_the_barrier": {"meV_per_%_of_biaxial_strain": {"(0 0 1)": {"r²SCAN": -171, "HSE06": -175, "PBEsol": -160}}, "meV_per_%_of_strain_under_uniaxial_stress": {"[1 0 0], [0 1 0]": {"r²SCAN": -48, "HSE06": -49, "PBEsol": -45}, "[1 1 0]": {"r²SCAN": -77, "HSE06": -80, "PBEsol": -72}}}, "classical_rates_with_an_assumed_prefactor_of_1e13_per_s": {"at_400_°C": {"log10_of_hops_per_s": {"r²SCAN": -1.6, "HSE06": -1.6, "PBEsol": -1.9}, "factor_at_1_GPa_of_pressure": {"r²SCAN": 0.53, "HSE06": 0.52, "PBEsol": 0.52}, "range_of_the_methods_in_decades": 0.3}, "at_1000_°C": {"log10_of_hops_per_s": {"r²SCAN": 5.3, "HSE06": 5.3, "PBEsol": 5.1}, "factor_at_1_GPa_of_pressure": {"r²SCAN": 0.71, "HSE06": 0.71, "PBEsol": 0.71}, "range_of_the_methods_in_decades": 0.2}}}, "agreement_of_the_methods": "Each of the defect's volumes and slopes has 3 methods. Of the 8 that aren't close to zero, they differ on the sign of 1 (the volume of the lowest form), and their range is a median 9% of the largest size.", "series_in_r²SCAN": {"hydrostatic_pressure": {"volume_change_%": [-1.5, 0.0, 1.5], "pressure_GPa": [3.05, 0.0, -2.84], "lowest_form": {"mean_distance_from_Be_to_its_4_nearest_N_Å": [1.815, 1.829, 1.843], "mean_distance_from_an_empty_site_of_Ga_to_its_neighbours_Å": [2.118, 2.151, 2.182]}, "saddle": {"mean_distance_from_Be_to_its_2_nearest_N_Å": [1.589, 1.599, 1.609], "mean_distance_from_an_empty_site_of_Ga_to_its_neighbours_Å": [2.039, 2.063, 2.087]}, "barrier_eV": [2.056, 1.945, 1.837]}, "biaxial_strain_on_(0 0 1)": {"strain_%": [-2.0, -1.0, 0.0, 1.0, 2.0], "stress_GPa": [-9.67, -4.67, 0.0, 4.32, 8.31], "volume_change_per_unit_strain": 1.53, "lowest_form": {"mean_distance_from_Be_to_its_4_nearest_N_Å": [1.803, 1.815, 1.829, 1.843, 1.857], "mean_distance_from_an_empty_site_of_Ga_to_its_neighbours_Å": [2.076, 2.113, 2.151, 2.188, 2.227]}, "saddle": {"mean_distance_from_Be_to_its_2_nearest_N_Å": [1.587, 1.593, 1.599, 1.606, 1.618], "mean_distance_from_an_empty_site_of_Ga_to_its_neighbours_Å": [2.007, 2.034, 2.063, 2.093, 2.121]}, "barrier_eV": [2.276, 2.114, 1.945, 1.772, 1.599]}, "uniaxial_stress_along_[1 0 0]_unless_another_is_named": {"strain_%": [-1.0, 0.0, 1.0], "stress_GPa": [-3.1, 0.0, 2.98], "volume_change_per_unit_strain": 0.52, "lowest_form": {"direction": ["[1 1 0]", null, "[1 0 0]"], "mean_distance_from_Be_to_its_4_nearest_N_Å": [1.824, 1.829, 1.833], "mean_distance_from_an_empty_site_of_Ga_to_its_neighbours_Å": [2.138, 2.151, 2.163]}, "saddle": {"direction": ["[1 0 0]", null, "[1 1 0]"], "mean_distance_from_Be_to_its_2_nearest_N_Å": [1.596, 1.599, 1.601], "mean_distance_from_an_empty_site_of_Ga_to_its_neighbours_Å": [2.053, 2.063, 2.073]}, "barrier_eV": [1.997, 1.945, 1.87]}}, "run_times": ["r²SCAN relaxation and search for lower states of the perfect supercell, in the DFT code (156 atoms): 181 s on 8 vCPUs (AMD EPYC).", "r²SCAN relaxation and search for lower states, in the DFT code (155 atoms): 159 s on 8 vCPUs (AMD EPYC).", "r²SCAN relaxations and searches for lower states under strain of the perfect supercell, in the DFT code, 4 runs (156 atoms): 207 to 513 s each on 8 vCPUs (AMD EPYC).", "r²SCAN relaxations and searches for lower states under strain, in the DFT code (155 atoms): 1,091 s on 8 vCPUs (AMD EPYC).", "r²SCAN saddle search and search for lower states, in the DFT code (155 atoms): 1,501 s on 8 vCPUs (Intel Xeon).", "r²SCAN saddle searches and searches for lower states under strain, in the DFT code (155 atoms): 1,169 s on 8 vCPUs (AMD EPYC).", "HSE06 relaxation and search for lower states of the perfect supercell, in the DFT code (156 atoms): 30 s on one H200.", "HSE06 relaxation and search for lower states, in the DFT code (155 atoms): 26 s on one H200.", "HSE06 saddle search and search for lower states, in the DFT code (155 atoms): 29 s on one H200.", "PBEsol relaxation and search for lower states of the perfect supercell, in the DFT code (156 atoms): 77 s on 8 vCPUs (AMD EPYC).", "PBEsol relaxation and search for lower states, in the DFT code (155 atoms): 268 s on 8 vCPUs (Intel Xeon).", "PBEsol saddle search and search for lower states, in the DFT code (155 atoms): 346 s on 8 vCPUs (Intel Xeon)."]}